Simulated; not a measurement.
{"property": "formation energy and charge levels of a defect in a 2D semiconductor or insulator", "host": "monolayer phosphorene (black phosphorus)", "formula": "P", "defect": "Cl on a site of P beside a vacancy on a site of P across the layer", "symbol": "Cl_P–v_P(across)", "series": ["Atoms on a site of P, beside a vacancy on a site of P across the layer, in monolayer phosphorene, with what is put in changing", "Monolayers with Cl on the site of an atom beside a vacancy on the site of an atom across the layer, with the host changing"], "method": "Plane-wave PAW DFT in our DFT code, on a free-standing monolayer that repeats only in its plane, with no symmetry and no vibrations. r²SCAN+rVV10 made 86 rough relaxations in a cell of 48 sites at one k-point, from different sites, remade bonds, random moves and net spins, and from the lowest neutral shapes among 120 relaxations in a learned potential. The search had no starts from the learned potential PET-MAD. In 3,051 other cases its starts gave a neutral form over 0.1 eV (4% of a typical gap) below the other first starts' in 1.0%, and such a form of another defect in 2.4%. That test covered only neutral states. r²SCAN+rVV10 relaxed the lowest few at each charge in the main cell of 144 sites at Γ, and HSE06, which has no dispersion here, relaxed the lowest few of those, and each charge's shape at the next. r²SCAN+rVV10 also tried HSE06's lowest. rev-vdW-DF2 relaxed only r²SCAN+rVV10's lowest, or failing that HSE06's. Each of these three functionals has its own lattice, which is held. Forces were brought under 0.025 eV/Å. The charges from −2 to +2 were tried. The screened hybrid is a single point on HSE06's structure. It is r²SCAN with a share of exact exchange that follows the sheet's calculated screening, from 7% at short range to 100% at long range. Spin–orbit coupling is only in the values that name it, which are single points with any moment along the normal. Each listed charge's lowest state in the main cell was tested by our DFT code's search for lower electronic states. A charged cell is corrected to a lone defect by our own form of the dielectric-slab correction (after Komsa and others, Phys. Rev. X 4, 031044), with r²SCAN+rVV10's static polarisabilities and the far atoms' potentials.", "lab_check_and_known_error": "This kind missed its lab check for levels, sites and ionisation energies, and passed it for the type of doping. The levels were measured by tunnelling in Mo and W dichalcogenides on substrates, while these sheets are free, and are themselves uncertain by 0.1 to 0.35 eV. With spin–orbit shifts added, HSE06's one-electron levels missed 21 measured depths by 0.30 eV on average (14% of the gap, against a mark of 10%), mostly by being shallower, and ordered 87% of clearly different pairs rightly. Its charge transition levels missed 12 by 0.29 eV (15%), the screened hybrid's by 0.27 (14%), and both ordered only 55% rightly. HSE06 had the measured type of doping in 24 of 26 cases, and the site, shape or spin in 10 of 14, some of them measured on thicker crystals, and two hosts' ionisation energies missed by 3% on average. Before doubtful measurements were set aside those were 25 of 29, 10 of 15 and, for three hosts, 6%. No formation energy was checked against a measurement. In r²SCAN+rVV10, and mostly in Mo and W dichalcogenides, a cell about twice as large moved formation energies and levels by 0.02 eV on average (under 1% of the mean energy or gap), though a shallow carrier's can move by 0.2. In that functional VASP repeated 49 formation energies to 0.02 eV on average (0.7% of their mean size), and 99 levels to under 0.01 eV (0.3% of the gap). In 59 cases from across this kind, a search with three times the starts found an HSE06 state that was over 0.1 eV lower (4% of a typical gap) at 10 of 195 charges, by up to 0.85 eV, though at none in a Mo or W dichalcogenide.", "definitions": "A defect counts as named while its guests stay near their sites and no other atom leaves its own by most of a bond. Other defects of the same atoms, such as swaps, weren't searched in full. Charge transition levels are thermodynamic, between the lowest shapes and spins found at each charge, and include the weakly screened energy of charging a sheet in vacuum. Of the band gaps, only the screened hybrid's and G₀W₀'s have that energy too, so a level just beyond another method's edge (a negative depth) can be inside a free sheet's gap. The screened hybrid's depths can be a few tenths of an eV too large, as its gap is mostly wider than G₀W₀'s and lacks spin–orbit coupling. A substrate or a dielectric would narrow the gap, and make donors and acceptors shallower. A carrier spreads over the cell if its mean weight on the outer half of the atoms is over 60% of that on all. A charge that is only such a carrier isn't counted, and a method that doesn't hold a charge has no value for its levels. A defect that is positive at mid-gap acts as a donor, and one that is negative as an acceptor, while a neutral one may still be a deep trap. There two charges are given where a level lies within 0.1 eV, and a neutral defect's spread carrier counts as given up. The screening length is 2π times the in-plane polarisability. One-electron levels are Kohn–Sham eigenvalues above that method's valence band, aligned by the far atoms with no charge correction. They're among the ten bands on either side of the last filled one, less those that spread over the cell. Without spin or spin–orbit coupling each holds two electrons. HSE06's solid reservoirs have r²SCAN+rVV10's cells, which are scaled to its own minimum unless they hold layers, chains or molecules. In a limit that is rich in one of the host's elements, the monolayer sets the other's, and no further compound is considered. A method in which the monolayer is unstable against its elements has no such limits. Heights count from the bent sheet, and nearest atoms are in Å from the defect's middle, with z along the normal. Moments are Hirshfeld's. A small v is a vacancy.", "notes": ["Cl_P–v_P(across)(+1) bends or strains the whole cell, so its energy depends on the cell's size.", "Cl_P–v_P(across)(-1) bends or strains the whole cell, so its energy depends on the cell's size.", "At the charge +2, r²SCAN+rVV10 didn't hold a further hole at the defect.", "In r²SCAN+rVV10 the level to the charge -2 lies well inside the conduction band, and isn't listed.", "In the screened hybrid the charge +1 is stable over less than 0.15 eV, which is within the method's error."], "host_values": {"lattice_constants_Å": {"HSE06": [3.284, 4.583], "r²SCAN+rVV10": [3.288, 4.587], "rev-vdW-DF2": [3.309, 4.541]}, "bonds_in_HSE06_Å": {"P–P": [2.2, 2.23]}, "band_gap_eV": {"HSE06": 1.6, "screened hybrid": 2.15, "r²SCAN+rVV10": 1.03, "rev-vdW-DF2": 0.78, "r²SCAN+rVV10 with spin–orbit coupling": 1.03, "G₀W₀ from r²SCAN, on HSE06's structure": 2.18}, "valence_band_from_the_vacuum_eV": {"HSE06": -5.46, "screened hybrid": -5.76, "r²SCAN+rVV10": -5.2, "rev-vdW-DF2": -5.16, "r²SCAN+rVV10 with spin–orbit coupling": -5.2}, "static_screening_length_in_r²SCAN+rVV10_Å": 32.4}, "formation_energy_when_neutral_eV": {"caution": "Some of these results are doubtful; see the notes after them.", "from Cl₂ gas and black P": {"HSE06": 1.69, "r²SCAN+rVV10": 1.43, "rev-vdW-DF2": 1.28}, "with P from the monolayer itself": {"HSE06": 1.71, "r²SCAN+rVV10": 1.61, "rev-vdW-DF2": 1.48}, "notes_on_the_results": {"caution": ["The defect overlaps its images, so this value depends on the cell's size. In r²SCAN+rVV10 it moves by +0.13 eV from Γ to the zone's boundary. The defect bends or strains the whole cell, so its energies depend on the cell's size, and a substrate would change them."]}}, "energy_to_part_it_into_its_two_neutral_defects_eV": {"HSE06": 0.67, "r²SCAN+rVV10": 0.64, "rev-vdW-DF2": 0.47}, "charge_with_the_Fermi_level_at_mid_gap": {"HSE06": "0", "screened hybrid": "0", "r²SCAN+rVV10": "0", "rev-vdW-DF2": "0"}, "charges_stable_within_the_gap": {"HSE06": [0, -1], "screened hybrid": [1, 0, -1]}, "charge_transition_levels": [{"transition": "(+1/0)", "from_the_vacuum_eV": {"HSE06": -5.56, "screened hybrid": -5.64, "r²SCAN+rVV10": -5.59, "rev-vdW-DF2": -5.52, "r²SCAN+rVV10 with spin–orbit coupling": -5.59}, "above_the_valence_band_eV": {"HSE06": -0.1, "screened hybrid": 0.12, "r²SCAN+rVV10": -0.39, "rev-vdW-DF2": -0.36, "r²SCAN+rVV10 with spin–orbit coupling": -0.39}, "below_the_conduction_band_eV": {"HSE06": 1.69, "screened hybrid": 2.04, "r²SCAN+rVV10": 1.42, "rev-vdW-DF2": 1.14, "r²SCAN+rVV10 with spin–orbit coupling": 1.42}}, {"transition": "(0/-1)", "from_the_vacuum_eV": {"HSE06": -4.3, "screened hybrid": -4.32, "r²SCAN+rVV10": -4.34, "rev-vdW-DF2": -4.44, "r²SCAN+rVV10 with spin–orbit coupling": -4.34}, "above_the_valence_band_eV": {"HSE06": 1.16, "screened hybrid": 1.44, "r²SCAN+rVV10": 0.86, "rev-vdW-DF2": 0.72, "r²SCAN+rVV10 with spin–orbit coupling": 0.86}, "below_the_conduction_band_eV": {"HSE06": 0.44, "screened hybrid": 0.71, "r²SCAN+rVV10": 0.17, "rev-vdW-DF2": 0.07, "r²SCAN+rVV10 with spin–orbit coupling": 0.17}}], "agreement_of_the_methods": "HSE06, r²SCAN+rVV10 and rev-vdW-DF2 agree on the sign of the formation energy from the elements, and span 0.41 eV, or 24% of the largest. HSE06, screened hybrid, r²SCAN+rVV10 and rev-vdW-DF2 agree on its charge at mid-gap. From the vacuum, the 4 functionals' (+1/0) levels span 0.12 eV, or 8% of HSE06's gap. From the vacuum, the 4 functionals' (0/-1) levels span 0.14 eV, or 9% of HSE06's gap.", "states": [{"charge": 1, "method": "HSE06", "net_spin_μB": 0, "structure": "One P lies 0.85 Å inwards and 0.61 Å sideways from a site of P, with 3 P at 2.19, 2.21 and 2.23 Å. One P lies 0.14 Å outwards and 1.06 Å sideways from a site of P, with 3 P at 2.21 and 2.26 (×2) Å. One Cl lies 0.78 Å outwards and 0.48 Å sideways from a site of P, with 1 P at 2.07 Å. A site of P is empty. Of the host's atoms, these have drawn together: P–P from 3.50 to 2.21 Å. Of the host's atoms, these have drawn apart: P–P from 2.20 to 3.19 Å. The sheet bends by 0.6 Å across the cell.", "Bader_charges_e": ["P -0.01", "P +0.03", "Cl -0.58"], "one_electron_levels_in_the_gap_eV": {"HSE06": ["1.05: empty, 100% on P", "1.56: empty, 100% on P"], "r²SCAN+rVV10 with spin–orbit coupling": ["0.53 (×2): empty"]}, "charge_correction_eV": 0.61, "nearest_atoms": ["P -0.25 -1.46 0.04", "P -1.52 1.76 1.42", "Cl 1.54 0.58 2.30", "P -0.68 2.48 -0.56", "P -2.09 -0.84 -1.03", "P 3.15 1.81 1.90", "P -1.85 -0.40 1.10", "P -0.46 -3.16 1.47", "P -3.73 2.18 1.16", "P 3.19 -2.31 -0.53", "P 2.75 2.32 -0.25", "P 1.11 3.78 -0.41", "P 4.67 0.22 1.62", "P -2.15 4.95 1.11", "P -3.75 -2.29 -0.94", "P 4.48 -0.48 -0.51"]}, {"charge": 0, "method": "HSE06", "net_spin_μB": 1, "structure": "One P lies 0.91 Å inwards and 0.66 Å sideways from a site of P, with 3 P at 2.19, 2.21 and 2.23 Å. One P lies 0.17 Å outwards and 1.10 Å sideways from a site of P, with 3 P at 2.20 and 2.26 (×2) Å. One Cl lies 0.86 Å outwards and 0.55 Å sideways from a site of P, with 1 P at 2.07 Å. A site of P is empty. Of the host's atoms, these have drawn apart: P–P from 2.20 to 3.17 Å. The sheet bends by 0.6 Å across the cell.", "largest_moments_μB": ["P 0.60", "P 0.07", "P 0.05"], "Bader_charges_e": ["P +0.01", "P +0.03", "Cl -0.59"], "one_electron_levels_in_the_gap_eV": {"HSE06": ["0.96: down, empty, 100% on P"], "r²SCAN+rVV10 with spin–orbit coupling": ["0.50: empty"]}, "nearest_atoms": ["P -0.42 -1.48 0.26", "P -1.71 1.75 1.49", "Cl 1.33 0.64 2.43", "P -0.86 2.38 -0.52", "P -2.25 -0.91 -0.86", "P 2.99 1.77 1.92", "P -2.05 -0.41 1.26", "P -0.59 -3.18 1.69", "P -3.92 2.15 1.21", "P 2.71 -2.12 -0.58", "P 2.57 2.21 -0.23", "P 0.93 3.67 -0.43", "P -2.33 4.90 1.06", "P 4.46 0.13 1.67", "P -3.90 -2.37 -0.75", "P 4.31 -0.62 -0.44"], "next_states_found": [{"higher_by_eV": {"HSE06": 0.43}, "net_spin_μB": 1, "structure": "One P lies 0.92 Å inwards and 0.60 Å sideways from a site of P, with 3 P at 2.19 and 2.23 (×2) Å. One P lies 0.17 Å outwards and 1.09 Å sideways from a site of P, with 3 P at 2.21 and 2.26 (×2) Å. One Cl lies 0.83 Å outwards and 0.59 Å sideways from a site of P, with 1 P at 2.07 Å. A site of P is empty. Of the host's atoms, these have drawn together: P–P from 3.50 to 2.23 Å. Of the host's atoms, these have drawn apart: P–P from 2.20 to 3.18 Å. The sheet bends by 0.7 Å across the cell."}]}, {"charge": -1, "method": "HSE06", "net_spin_μB": 0, "structure": "One P lies 1.01 Å inwards and 0.77 Å sideways from a site of P, with 3 P at 2.20 and 2.23 (×2) Å. One P lies 0.22 Å outwards and 1.15 Å sideways from a site of P, with 3 P at 2.21, 2.25 and 2.27 Å. One Cl lies 0.94 Å outwards and 0.61 Å sideways from a site of P, with 1 P at 2.07 Å. A site of P is empty. Of the host's atoms, these have drawn apart: P–P from 2.20 to 3.16 Å. The sheet bends by 0.7 Å across the cell.", "Bader_charges_e": ["P +0.09", "P +0.01", "Cl -0.59"], "one_electron_levels_in_the_gap_eV": {"HSE06": ["0.66: filled, 100% on P"], "r²SCAN+rVV10 with spin–orbit coupling": ["0.56 (×2): filled"]}, "charge_correction_eV": 0.6, "nearest_atoms": ["P -0.43 -1.39 0.41", "P -1.75 1.74 1.59", "Cl 1.33 0.68 2.53", "P -0.88 2.32 -0.43", "P 3.01 1.73 1.93", "P -2.26 -0.89 -0.72", "P -2.12 -0.42 1.40", "P -0.55 -3.18 1.74", "P 2.64 -2.14 -0.55", "P -3.94 2.16 1.27", "P 2.56 2.14 -0.22", "P 0.92 3.61 -0.41", "P -2.33 4.89 1.08", "P 4.27 -0.73 -0.45", "P 4.45 0.09 1.65", "P -3.89 -2.38 -0.65"]}], "lowest_neutral_shapes_of_the_search": [{"method": "r²SCAN+rVV10, roughly, in the small cell", "above_the_lowest_eV": 0.0, "net_spin_μB": 1, "structure": "One P lies 0.87 Å inwards and 0.63 Å sideways from a site of P, with 3 P at 2.18, 2.21 and 2.23 Å. One P lies 0.11 Å outwards and 1.04 Å sideways from a site of P, with 3 P at 2.20, 2.25 and 2.27 Å. One Cl lies 0.77 Å outwards and 0.53 Å sideways from a site of P, with 1 P at 2.08 Å. A site of P is empty. Of the host's atoms, these have drawn apart: P–P from 2.21 to 3.16 Å. The sheet bends by 0.3 Å across the cell."}, {"method": "r²SCAN+rVV10, roughly, in the small cell", "above_the_lowest_eV": 0.28, "net_spin_μB": 1, "structure": "One P lies 0.87 Å inwards and 0.59 Å sideways from a site of P, with 3 P at 2.19, 2.21 and 2.23 Å. One P lies 0.11 Å outwards and 1.02 Å sideways from a site of P, with 3 P at 2.20, 2.25 and 2.27 Å. One Cl lies 0.76 Å outwards and 0.57 Å sideways from a site of P, with 1 P at 2.08 Å. A site of P is empty. Of the host's atoms, these have drawn together: P–P from 3.51 to 2.23 Å. Of the host's atoms, these have drawn apart: P–P from 2.21 to 3.18 Å. The sheet bends by 0.4 Å across the cell."}, {"method": "r²SCAN+rVV10, roughly, in the small cell", "above_the_lowest_eV": 0.71, "net_spin_μB": 1, "structure": "One Cl lies 0.24 Å outwards and 0.31 Å sideways from a site of P, with 1 P at 2.10 Å. From it, that site's other neighbours are 1 P at 2.95 Å. A site of P is empty, and around it P–P is 3.21 Å, against 3.29 Å in the perfect sheet. The two sites are 2.26 Å apart. The sheet bends by 0.1 Å across the cell."}, {"method": "r²SCAN+rVV10, roughly, in the small cell", "above_the_lowest_eV": 0.78, "net_spin_μB": 1, "structure": "One Cl lies 0.40 Å outwards and 0.25 Å sideways from a site of P, with 1 P at 2.09 Å. From it, that site's other neighbours are 1 P at 2.96 Å. A site of P is empty, and around it P–P is 3.26 Å, against 3.29 Å in the perfect sheet. The two sites are 2.26 Å apart. Of the host's atoms, these have drawn together: P–P from 3.51 to 2.22 Å. The sheet bends by 0.3 Å across the cell."}], "run_times": ["r²SCAN+rVV10 single point in our DFT code (48 atoms): 12 s on 4 vCPUs (AMD EPYC).", "r²SCAN+rVV10 rough relaxations of the search, up to eight in turn, in our DFT code, 19 runs (47 atoms): 42 to 1,121 s each on 4 vCPUs (AMD EPYC 9755).", "relaxations with a learned potential, and not DFT (47 atoms): 7 s on one shared H100.", "r²SCAN+rVV10 single point in our DFT code, 5 runs (143 to 144 atoms): 32 to 136 s each on 16 vCPUs (AMD EPYC, AMD EPYC 9755).", "r²SCAN+rVV10 relaxation in our DFT code, 11 runs (143 atoms): 178 to 903 s each on 16 vCPUs (AMD EPYC 9755, Intel Xeon 6975P-C).", "HSE06 single point in our DFT code (144 atoms): 13 s on one H200.", "HSE06 relaxation in our DFT code, 7 runs (143 atoms): 14 to 30 s each on one H100.", "HSE06 search for a lower electronic state in our DFT code, 3 runs (143 atoms): 29 to 30 s each on one H100.", "r²SCAN+rVV10 search for a lower electronic state in our DFT code, 3 runs (143 atoms): 186 to 288 s each on 16 vCPUs (AMD EPYC 9755, Intel Xeon 6975P-C).", "screened hybrid single point in our DFT code (144 atoms): 35 s on one H200.", "screened hybrid single point with a search for a lower electronic state in our DFT code, 3 runs (143 atoms): 38 to 84 s each on one H100.", "rev-vdW-DF2 single point in our DFT code (144 atoms): 20 s on 16 vCPUs (AMD EPYC).", "rev-vdW-DF2 relaxation with a search for a lower electronic state in our DFT code, 3 runs (143 atoms): 181 to 355 s each on 16 vCPUs (AMD EPYC 9755).", "r²SCAN+rVV10 spin–orbit single point in our DFT code (144 atoms): 10 s on one H100.", "r²SCAN+rVV10 spin–orbit single point with a search for a lower electronic state in our DFT code, 3 runs (143 atoms): 14 to 28 s each on one H100."]}